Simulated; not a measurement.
{"material": "AlN with Mg on 16.7% of the cation sites and Si on 16.7% of the cation sites, as a (0001) film at 0% biaxial strain", "series": ["AlN with 8 Mg on cation sites and 8 X on cation sites, in a cell of 48 formula units, as a film at 0% strain: the element X changes", "AlN with n Mg on cation sites and n Si on cation sites, in a cell of 48 formula units, as a film at 0% strain: the number n changes", "AlN with 8 X on cation sites and 8 Si on cation sites, in a cell of 48 formula units, as a film at 0% strain: the element X changes", "AlN with 8 Mg on cation sites and 8 Si on cation sites, in a cell of 48 formula units, as a film: the strain changes"], "method": "Plane-wave PAW DFT in our DFT code, with static nuclei, in a neutral periodic cell of 48 formula units, Al32Mg8Si8N48. Structures were searched with the learned potential PET-MAD, which also proposed the steps, and relaxed on r²SCAN+rVV10's forces at the k-point (¼, ¼, ¼). Values in r²SCAN, PBEsol and LDA are each relaxed again in that functional, on its own lattice, and HSE06's are single points on the r²SCAN+rVV10 structures. Energies, gaps and charges are taken on four k-points that include Γ, after a search for lower electronic states, which also tries spin in the main method, and in the others if the gap is narrow. A gap is between the last filled and the first empty level there, a defect's included. The smooth cutoff is centred at 570 eV, or 510 eV in HSE06. The film is a bulk cell with no surfaces, whose plane is held at this strain from the same composition's stress-free wurtzite phase (positive is tensile). Its height is free. The cations are in one fixed quasi-random arrangement. Coordinations are Hoppe's effective ones, with their weighted bond lengths. The dopants' and vacancies' sites aren't searched again in the reversed state, so it can differ in energy. Uniform reversal is a climbing elastic band on which the columns of atoms along c are held in step. The atoms are otherwise free. A barrier is its top over the starting state. That top wasn't tested for a second unstable direction, so a lower way may lie beside it. The polarisation is half the charge that a reversal moves along c, by Berry phases. Those phases, and the images' and the reversed state's energies, are at (¼, ¼, ¼). The steepest slope is the field along c at which the band's own path would run downhill throughout. Nothing is relaxed in a field, so it only estimates the intrinsic coercive field. Real films switch by nuclei and moving walls, at lower fields. The free path holds no atoms, and its barrier depends on the cell's size. It was searched with PET-MAD, on which its way between the saddles rests. The other methods have only the saddle that is highest in the main one.", "known_errors": ["The checks against measurements give mean differences, for r²SCAN+rVV10 unless another method is named. Our marks were set beforehand. A value's is in brackets, and changes between compositions or stresses have to be within 50% of their size, with 80% going the right way.", "The polarisation, against the remanent one of AlScN, AlBN, AlYN, AlGdN, GaScN and ZnMgO films: 7% off on 15 values (mark 10%); the changes are 37% off; 6 of 6 go the right way. This met our marks.", "The steepest slope of a uniform reversal's energy against its polarisation, in stress-free cells, against alloy films' coercive fields: 4.0 times as large on 9 values (mark 50%). This missed our marks. In clamped AlScN it's 6 times. Films switch by nuclei and moving walls.", "That slope's relative changes, against those of coercive fields: the changes are 39% off; 12 of 14 go the right way. This met our marks.", "Barriers have no measured values. Other dopants weren't checked, nor the effects of vacancies.", "VASP's r²SCAN+rVV10 differs by 1% on 6 barriers (of 228 meV per formula unit on average).", "In undoped crystals, on 24 barriers (of 409 meV per formula unit on average), the differences from the RPA are 3% for r²SCAN+rVV10, 4% for r²SCAN, 8% for PBEsol, 4% for LDA and 2% for HSE06.", "The free path is searched twice, the second time harder, and the lower sound one is kept. ", "Our DFT code warns that the Berry phases' mesh is coarse, but 2×2×4 k-points changed 7 polarisations by 0.2% at most.", "Another quasi-random arrangement of the dopants changed 12 uniform barriers by 4% on average, and 19 meV per formula unit at most."], "starting_state": {"r²SCAN+rVV10": {"a_A": 3.116, "c_A": 4.983, "c_over_a": 1.599, "mean_u": 0.3819, "least_and_most_buckling_of_a_column_A": [0.43, 0.71], "volume_per_cation_site_A3": 20.95, "by_element": {"Al": {"coordination": 3.9, "bond_A": 1.884, "bader_charge_e": 2.5}, "Mg": {"coordination": 3.9, "bond_A": 2.029, "bader_charge_e": 1.7}, "Si": {"coordination": 3.9, "bond_A": 1.769, "bader_charge_e": 3.15}, "N": {"coordination": 3.7, "bond_A": 1.87, "bader_charge_e": -2.47}}, "mean_stress_in_the_plane_GPa": 0.0}, "gap_eV": {"r²SCAN+rVV10": 3.49, "HSE06": 4.3}}, "uniform_reversal": {"by the layered hexagonal structure": {"motion": "Each buckled layer flattens, and buckles the other way.", "barrier_meV_per_formula_unit": {"r²SCAN+rVV10": 433.4, "r²SCAN": 438.6, "PBEsol": 395.2, "LDA": 400.7, "HSE06": 432.1}, "polarisation_uC_per_cm2": {"r²SCAN+rVV10": 134.4, "r²SCAN": 134.2, "PBEsol": 133.3, "LDA": 135.5}, "steepest_slope_as_a_field_there_and_back_MV_per_cm": {"r²SCAN+rVV10": [39.1, 39.3], "r²SCAN": [39.3, 39.4], "PBEsol": [35.8, 36.0], "LDA": [37.3, 37.4]}, "reversed_state's_energy_meV_per_formula_unit": {"r²SCAN+rVV10": 1.0, "r²SCAN": 1.1, "PBEsol": 0.8, "LDA": 0.6}, "r²SCAN+rVV10": {"anions'_mean_travel_against_the_cations_A": 1.176, "effective_charge_of_an_anion_over_that_travel_e": -2.99, "images": {"charge_switched_uC_per_cm2": [0.0, 6.9, 16.9, 33.9, 60.8, 95.8, 135.2, 173.4, 208.0, 235.0, 252.3, 262.3, 268.9], "energy_meV_per_formula_unit": [0.0, 19.8, 69.8, 155.2, 274.1, 386.8, 433.6, 389.0, 277.6, 157.1, 69.1, 19.4, 1.0], "largest_force_left_eV_per_A": 0.03}}, "top": {"r²SCAN+rVV10": {"a_A": 3.116, "c_A": 4.443, "c_over_a": 1.426, "mean_u": 0.5006, "least_and_most_buckling_of_a_column_A": [-0.02, 0.01], "volume_per_cation_site_A3": 18.68, "by_element": {"Al": {"coordination": 3.5, "bond_A": 1.826, "bader_charge_e": 2.52}, "Mg": {"coordination": 4.1, "bond_A": 1.966, "bader_charge_e": 1.7}, "Si": {"coordination": 3.4, "bond_A": 1.718, "bader_charge_e": 3.17}, "N": {"coordination": 3.4, "bond_A": 1.813, "bader_charge_e": -2.5}}, "mean_stress_in_the_plane_GPa": -30.1}, "gap_eV": {"r²SCAN+rVV10": 3.59, "HSE06": 4.31}}}}, "lowest_free_path_found": {"search": "PET-MAD relaxed 10 paths, towards 1 reversed state. The one that was kept, by its r²SCAN+rVV10 top, began as the route by the layered hexagonal structure, taken by single columns. It has 19 high summits in PET-MAD, of which r²SCAN+rVV10 refined 1.", "barrier_meV_per_formula_unit": {"r²SCAN+rVV10": 87.0, "r²SCAN": 84.2, "PBEsol": 84.8, "LDA": 87.6, "HSE06": 85.5}, "r²SCAN+rVV10": {"barrier_eV_per_cell": 4.18, "barrier_over_the_lowest_uniform_one": 0.2, "columns_at_the_top": {"under a fifth of the way": 11, "on their way": 1, "over four fifths of the way": 12}}, "top": {"r²SCAN+rVV10": {"a_A": 3.116, "c_A": 5.056, "c_over_a": 1.622, "mean_u": 0.5087, "least_and_most_buckling_of_a_column_A": [-0.72, 0.74], "volume_per_cation_site_A3": 21.26, "by_element": {"Al": {"coordination": 3.9, "bond_A": 1.88, "bader_charge_e": 2.5}, "Mg": {"coordination": 3.9, "bond_A": 2.024, "bader_charge_e": 1.7}, "Si": {"coordination": 3.7, "bond_A": 1.758, "bader_charge_e": 3.13}, "N": {"coordination": 3.7, "bond_A": 1.866, "bader_charge_e": -2.47}}, "mean_stress_in_the_plane_GPa": -0.6}, "gap_eV": {"r²SCAN+rVV10": 3.25, "HSE06": 4.08}}}, "changes": {"from": "AlN with Mg on 16.7% of the cation sites and Si on 16.7% of the cation sites, stress-free", "the barrier to uniform reversal by the layered hexagonal structure, in meV per formula unit": {"r²SCAN+rVV10": 189.9, "r²SCAN": 185.1, "PBEsol": 188.2, "LDA": 197.2, "HSE06": 190.1, "methods_agree_on_the_sign": "yes"}, "the barrier on the lowest free path found, in meV per formula unit": {"r²SCAN+rVV10": 3.9, "r²SCAN": 4.3, "PBEsol": 4.2, "LDA": 4.2, "HSE06": 5.6, "methods_agree_on_the_sign": "yes"}, "the polarisation that reverses by the layered hexagonal structure, in μC/cm²": {"r²SCAN+rVV10": -0.1, "r²SCAN": 0.0, "PBEsol": -0.1, "LDA": -0.1, "methods_agree_on_the_sign": "too close to tell"}}, "r²SCAN+rVV10_structure_at_the_top_by_the_layered_hexagonal_structure": {"cell_A": [[9.349, 0.0, 0.0], [0.0, 10.795, 0.0], [0.0, 0.0, 8.886]], "fractional_positions": {"Al": "0.0034 0.9982 0.9772; 0.1695 0.2502 0.9818; 0.0003 0.1646 0.2201; 0.9990 0.9957 0.4631; 0.1686 0.2505 0.4589; 0.0013 0.1643 0.7202; 0.1584 0.4124 0.7183; 0.0002 0.6699 0.2261; 0.1717 0.9107 0.2220; 0.0031 0.5016 0.4635; 0.9904 0.6640 0.7142; 0.1639 0.9192 0.7188; 0.3389 0.1658 0.2295; 0.4980 0.4193 0.2189; 0.4964 0.2540 0.4962; 0.3294 0.4998 0.9412; 0.4997 0.7476 0.9536; 0.5021 0.9156 0.2105; 0.5039 0.7483 0.4871; 0.5049 0.9185 0.7311; 0.8373 0.2535 0.9655; 0.6615 0.1743 0.2256; 0.6672 0.0000 0.4658; 0.8352 0.2454 0.4748; 0.6699 0.1655 0.7150; 0.8388 0.4140 0.7032; 0.6697 0.4918 0.9537; 0.8290 0.9183 0.1989; 0.6633 0.5015 0.4876; 0.8283 0.7559 0.4699; 0.6746 0.6675 0.7319; 0.8326 0.9199 0.7422", "Mg": "0.1725 0.4208 0.2215; 0.3321 0.0000 0.9693; 0.3366 0.9958 0.4719; 0.3279 0.1606 0.7112; 0.5009 0.4207 0.7213; 0.3348 0.6740 0.7257; 0.6630 0.0121 0.9748; 0.8334 0.7470 0.9710", "Si": "0.0035 0.4988 0.9762; 0.1647 0.7454 0.9445; 0.1647 0.7470 0.4959; 0.4977 0.2546 0.9439; 0.3366 0.6663 0.2146; 0.3296 0.5024 0.4999; 0.8306 0.4180 0.2374; 0.6646 0.6614 0.2103", "N": "0.0027 0.9946 0.2206; 0.1668 0.2447 0.2181; 0.0013 0.1647 0.4628; 0.1738 0.4238 0.4716; 0.9997 0.0007 0.7203; 0.1557 0.2531 0.7230; 0.0005 0.1660 0.9781; 0.1582 0.4220 0.9682; 0.9830 0.5020 0.2256; 0.1775 0.7397 0.2230; 0.0058 0.6703 0.4677; 0.1579 0.8981 0.4694; 0.9977 0.5012 0.7156; 0.1515 0.7506 0.7191; 0.0166 0.6549 0.9731; 0.1562 0.8960 0.9722; 0.3326 0.9974 0.2192; 0.4998 0.2579 0.2194; 0.3344 0.1747 0.4646; 0.4891 0.4281 0.4725; 0.3331 0.9843 0.7221; 0.5073 0.2478 0.7227; 0.3437 0.1819 0.9764; 0.4967 0.4149 0.9685; 0.3443 0.5155 0.2247; 0.4992 0.7367 0.2227; 0.3235 0.6638 0.4746; 0.5117 0.9069 0.4601; 0.3198 0.4992 0.7160; 0.5148 0.7501 0.7214; 0.3233 0.6689 0.9668; 0.5040 0.9051 0.9817; 0.6681 0.0078 0.2254; 0.8335 0.2620 0.2219; 0.6652 0.1721 0.4713; 0.8333 0.4167 0.4651; 0.6693 0.0021 0.7145; 0.8365 0.2506 0.7186; 0.6609 0.1921 0.9707; 0.8467 0.4233 0.9762; 0.6741 0.4988 0.2217; 0.8236 0.7445 0.2229; 0.6679 0.6626 0.4539; 0.8339 0.9181 0.4676; 0.6810 0.5038 0.7204; 0.8335 0.7524 0.7162; 0.6562 0.6538 0.9884; 0.8386 0.9214 0.9735"}}, "run_times": ["one route's r²SCAN+rVV10 relaxations and elastic bands in our DFT code, with starts and steps from PET-MAD (96 atoms): 964 s on 8 vCPUs (AMD EPYC 9755).", "a search for paths with PET-MAD, and its r²SCAN+rVV10 saddles in our DFT code, 2 runs (96 atoms): 3,392 to 8,197 s each on 16 vCPUs (AMD EPYC 9755).", "r²SCAN+rVV10 single points in our DFT code, with a search for lower electronic states and Bader charges (96 atoms): 316 s on 8 vCPUs (AMD EPYC 9755).", "the phases, bands and saddle relaxed again in r²SCAN, in our DFT code, with steps from PET-MAD (96 atoms): 610 s on 8 vCPUs (AMD EPYC 9755).", "r²SCAN single points in our DFT code, with a search for lower electronic states (96 atoms): 70 s on 8 vCPUs (AMD EPYC 9755).", "the phases, bands and saddle relaxed again in PBEsol, in our DFT code, with steps from PET-MAD (96 atoms): 302 s on 8 vCPUs (AMD EPYC 9755).", "PBEsol single points in our DFT code, with a search for lower electronic states (96 atoms): 55 s on 8 vCPUs (AMD EPYC 9755).", "the phases, bands and saddle relaxed again in LDA, in our DFT code, with steps from PET-MAD (96 atoms): 378 s on 8 vCPUs (AMD EPYC 9755).", "LDA single points in our DFT code, with a search for lower electronic states (96 atoms): 55 s on 8 vCPUs (AMD EPYC 9755).", "HSE06 single points in our DFT code, with a search for lower electronic states (96 atoms): 25 s on one H100.", "r²SCAN+rVV10 single points in our DFT code, with a search for lower electronic states and Berry phases (96 atoms): 165 s on 8 vCPUs (AMD EPYC 9755).", "r²SCAN single points in our DFT code, with a search for lower electronic states and Berry phases (96 atoms): 123 s on 8 vCPUs (AMD EPYC 9755).", "PBEsol single points in our DFT code, with a search for lower electronic states and Berry phases (96 atoms): 88 s on 8 vCPUs (AMD EPYC 9755).", "LDA single points in our DFT code, with a search for lower electronic states and Berry phases (96 atoms): 83 s on 8 vCPUs (AMD EPYC 9755)."]}